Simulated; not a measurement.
{"title": "The residual resistivity of NiAl (CsCl type) with O between the sites, 11.8 for each 100 of all its sites", "composition, at.%": {"Ni": 44.7, "Al": 44.7, "O": 10.5}, "the perfect crystal": "NiAl (CsCl type), Pm-3m (221)", "series": ["The residual resistivity of NiAl (CsCl type) with O between the sites", "The residual resistivity of NiAl (CsCl type) with defects, about 12 for each 100 of all the crystal's sites", "The residual resistivity of conductors with O between the sites, about 12 for each 100 of all the crystal's sites"], "method": "The Kubo–Greenwood formula, summed by our own script on the levels and velocities of plane-wave PAW DFT in VASP 6.6.1, in r²SCAN, PBEsol and LDA, all on structures that PBEsol relaxed at 520 eV on 2×2×2 k-points. Each method has one self-consistent run on each cell, on 8 other inequivalent k-points, at 400 eV, with a Gaussian smearing of 0.1 eV and the PBE PAW datasets O, Al and Ni. These cells have no spin, since PBEsol, begun with parallel moments, had kept none over 0.15 μB by the end of its relaxation, though its iterations can lose weak ones. A periodic cell conducts perfectly by itself, so each one's conductivity, as a mean over directions, was summed with an added scattering rate η of 0.1 to 0.5 eV (a Lorentzian's half width), and fitted to 1/(ρ + aη) + cη. The result is the cells' mean ρ, and the extrapolation is our own. The atoms are at rest, so it leaves out phonons, as well as grain boundaries, surfaces, spin–orbit coupling and localisation beyond the cell.", "structures found by": "Three supercells of different shapes each had 106 Ni and 106 Al sites. In each, 25 O atoms were put at random, but at least 2.45 Å apart, on images of one place. That place is the lowest that the learned potential PET-MAD found for a lone one, by relaxing it from 4 holes and points between neighbours. Each cell was shaken and relaxed on PET-MAD, and PBEsol then relaxed its atoms and its cell. The disorder is frozen in, and wasn't annealed. We didn't calculate whether the crystal would hold so much, or would hold it in this form, so a real film may instead have other defects, clusters or a second phase.", "our tests": "We compared about 680 of our results with about 3 defects for each 100 sites, in PBEsol, with the dilute limit by another method and program, which they needn't match exactly. In hosts with ample carriers, about 530 defects with no spin gave a median of 0.99 times that limit, with four fifths between 0.78 and 1.22 times, and all between 0.3 and 2.5. Another 70 weak scatterers, whose limit is under 5 µΩ·cm, gave 0.8 to 2.3 times, and 34 that were run with spin 0.2 to 1.9. In semimetals and other hosts with few carriers, 46 gave 0.1 to 3.3 times. That leaves out the cases that we call unresolved and ten whose guests lay in another place, and no larger amount was compared. The functionals share these errors, so their spread is no bound on them.", "lab check": "This method narrowly passed its lab check on crystals. r²SCAN (or PBEsol, for three with moments) was off by a factor of 1.32 on average, where our limit for passing is 1.35, against the measured residual resistivities of 21 crystals with 2 to 26% of vacancies or solutes. It gave 0.6 to 1.3 times the measured value, but 3.5 times for one nitride whose perfect crystal is unstable. It put in the right order all ten pairs that differ only in amount, and whose measured values differ by over 20%. None had interstitials or exchanged atoms, and none was of NiAl, TiN, Ru, Mo, Rh or Ir.", "results": {"r²SCAN": {"the residual resistivity, in µΩ·cm": 129, "the same from each cell alone, µΩ·cm": [118, 132, 136], "the same from η of 0.2 to 0.6 eV, µΩ·cm": 129, "the same for the perfect crystal, which should give zero, µΩ·cm": 0.3, "states at the Fermi level, per eV and atom": 0.35, "the perfect crystal's states there": 0.38}, "PBEsol": {"the residual resistivity, in µΩ·cm": 122, "the same from each cell alone, µΩ·cm": [112, 124, 130], "the same from η of 0.2 to 0.6 eV, µΩ·cm": 122, "the same for the perfect crystal, which should give zero, µΩ·cm": 0.3, "states at the Fermi level, per eV and atom": 0.37, "the perfect crystal's states there": 0.39}, "LDA": {"the residual resistivity, in µΩ·cm": 121, "the same from each cell alone, µΩ·cm": [110, 123, 129], "the same from η of 0.2 to 0.6 eV, µΩ·cm": 121, "the same for the perfect crystal, which should give zero, µΩ·cm": 0.3, "states at the Fermi level, per eV and atom": 0.37, "the perfect crystal's states there": 0.39}}, "the methods' range, as % of their mean": 6, "the resistivity over the number of defects for each 100 of all the sites, µΩ·cm": {"r²SCAN": 11, "PBEsol": 10, "LDA": 10}, "each element's rough share of the states at the Fermi level within the atoms' spheres, in r²SCAN, %": {"Ni": 89, "Al": 7, "O": 4}, "the relaxed cells, in PBEsol": {"density, g/cm³": 5.75, "the perfect crystal's density, g/cm³": 6.09, "swelling over the perfect crystal with as many sites, % by volume (unsure by 0.5 points or more)": 10.5, "a guest's mean number of host atoms within 1.25 times its distance from the second nearest": {"Al": 2.3, "Ni": 2.0}, "the largest principal strain of any cell against the perfect crystal, at equal volumes, % (unsure by up to 2 points)": 1.8, "rms move of the atoms from their sites, Å": 0.27, "shortest and typical distance from an atom of the first element to the nearest of the second, Å": {"O–O": [2.37, 2.61], "O–Al": [1.75, 1.8], "O–Ni": [1.86, 1.97], "Al–Al": [2.65, 2.79], "Al–Ni": [2.24, 2.38], "Ni–Ni": [2.32, 2.66]}}, "the first cell": {"vectors, Å": [[-0.027, -11.785, 5.895], [2.845, -5.99, -11.996], [14.597, 3.041, 3.07]], "atoms, Å": [["O", 10.26, -3.93, -3.04], ["O", 14.62, -7.46, 3.59], ["O", 10.07, -12.09, -3.54], ["O", 10.85, -5.93, 1.57], ["O", 14.88, -10.32, -5.61], ["O", 8.36, -1.42, -0.36], ["O", 9.1, -7.43, 3.2], ["O", 5.61, -13.45, -5.57], ["O", 13.01, -4.83, -2.94], ["O", 12.2, -2.79, -4.39], ["O", 8.57, -1.39, 2.19], ["O", 14.21, -7.18, -2.88], ["O", 8.63, -6.7, -7.49], ["O", 10.85, -8.8, -7.46], ["O", 12.99, 0.18, -0.75], ["O", 8.6, -13.13, -1.62], ["O", 7.18, -14.38, -3.51], ["O", 9.57, -10.64, -5.8], ["O", 5.95, -1.41, -0.52], ["O", 1.68, -2.97, -2.04], ["O", 12.34, -10.45, -5.96], ["O", 8.26, -9.22, -7.49], ["O", 13.14, -8.98, 5.22], ["O", 8.31, -6.3, 1.26], ["O", 14.43, -4.38, 5.65], ["Al", 4.28, -10.25, -7.5], ["Al", 4.35, -16.36, -4.66], ["Al", 4.2, -13.31, -4.39], ["Al", 4.21, -13.34, -1.62], ["Al", 4.16, -10.28, -4.47], ["Al", 4.13, -10.3, -1.52], ["Al", 4.23, -10.36, 1.33], ["Al", 4.43, -10.47, 4.17], ["Al", 4.29, -7.46, -7.53], ["Al", 4.22, -7.4, -4.47], ["Al", 4.13, -7.35, -1.51], ["Al", 4.21, -7.41, 1.43], ["Al", 4.41, -7.55, 4.23], ["Al", 4.24, -4.65, -7.4], ["Al", 4.37, -4.54, -4.59], ["Al", 4.27, -4.43, -1.57], ["Al", 4.22, -4.61, 1.5], ["Al", 7.05, -10.62, -7.63], ["Al", 4.32, -13.3, 1.22], ["Al", 4.39, -1.57, -1.54], ["Al", 4.32, -1.41, 1.59], ["Al", 7.15, -16.12, -4.39], ["Al", 7.22, -13.03, -4.76], ["Al", 6.86, -13.42, -1.83], ["Al", 6.95, -10.24, -4.4], ["Al", 6.95, -10.2, -1.52], ["Al", 7.09, -10.42, 1.2], ["Al", 7.19, -10.35, 4.25], ["Al", 7.1, -7.68, -7.48], ["Al", 6.95, -7.48, -4.37], ["Al", 7.0, -7.47, -1.6], ["Al", 6.99, -7.56, 1.23], ["Al", 7.38, -7.61, 4.24], ["Al", 10.12, -13.52, -4.73], ["Al", 7.21, -4.65, -7.39], ["Al", 7.14, -4.49, -4.52], ["Al", 7.12, -4.38, -1.73], ["Al", 7.2, -4.7, 1.3], ["Al", 9.83, -10.3, -7.53], ["Al", 7.16, -13.27, 1.16], ["Al", 7.23, -1.46, -1.85], ["Al", 7.1, -1.44, 1.12], ["Al", 10.32, -7.16, -7.14], ["Al", 10.23, -4.46, -10.41], ["Al", 10.38, -13.1, -1.87], ["Al", 10.19, -10.32, -4.18], ["Al", 10.23, -10.19, -1.49], ["Al", 10.07, -10.36, 1.19], ["Al", 10.16, -10.27, 4.23], ["Al", 10.14, -7.41, -4.31], ["Al", 10.11, -7.41, -1.54], ["Al", 9.87, -7.43, 1.41], ["Al", 10.43, -7.6, 4.42], ["Al", 13.01, -13.3, -4.33], ["Al", 10.23, -4.47, -7.36], ["Al", 10.04, -4.61, -4.67], ["Al", 10.2, -4.5, -1.36], ["Al", 10.26, -4.24, 1.5], ["Al", 10.12, -4.41, 4.32], ["Al", 10.01, -13.17, 1.16], ["Al", 10.06, -1.21, -1.19], ["Al", 10.31, -1.4, 1.73], ["Al", 13.24, -7.26, -7.36], ["Al", 10.15, 1.54, 1.77], ["Al", 13.13, -13.29, -1.51], ["Al", 13.33, -10.27, -4.45], ["Al", 13.22, -10.21, -1.37], ["Al", 13.12, -10.35, 1.29], ["Al", 13.04, -10.25, 3.97], ["Al", 13.17, -7.25, -4.39], ["Al", 13.12, -7.4, -1.38], ["Al", 13.08, -7.39, 1.5], ["Al", 13.22, -7.27, 4.7], ["Al", 13.07, -7.32, 7.62], ["Al", 13.16, -4.36, -7.38], ["Al", 13.17, -4.29, -4.63], ["Al", 13.14, -4.24, -1.26], ["Al", 13.11, -4.23, 1.5], ["Al", 12.94, -4.3, 4.62], ["Al", 16.22, -10.33, -4.34], ["Al", 13.19, -1.3, -4.45], ["Al", 13.13, -1.43, -1.56], ["Al", 13.1, -1.39, 1.63], ["Al", 13.22, -1.33, 4.53], ["Al", 13.13, 1.57, 1.73], ["Al", 16.04, -4.43, -7.44], ["Al", 16.03, -13.3, -1.56], ["Al", 16.1, -10.37, -1.43], ["Al", 16.13, -10.42, 1.3], ["Al", 1.44, -13.31, 1.33], ["Al", 16.07, -7.19, -4.34], ["Al", 16.01, -7.25, -1.43], ["Al", 1.37, -10.32, -1.55], ["Al", 1.51, -10.4, 1.57], ["Al", 1.59, -10.47, 4.52], ["Al", 16.13, -4.27, -4.54], ["Al", 16.03, -4.23, -1.26], ["Al", 1.36, -7.34, -1.56], ["Al", 1.34, -7.41, 1.49], ["Al", 4.45, -13.4, -7.3], ["Al", 16.1, -1.51, -4.51], ["Al", 1.5, -4.39, -4.52], ["Al", 1.4, -4.61, -1.4], ["Al", 1.44, -4.41, 1.47], ["Al", 1.59, -1.38, -1.25], ["Al", 4.33, -7.46, -10.5], ["Ni", 2.88, -11.52, -8.84], ["Ni", 2.87, -6.04, -11.95], ["Ni", 2.83, -14.89, -6.02], ["Ni", 2.89, -14.98, -3.18], ["Ni", 2.85, -11.8, -6.01], ["Ni", 2.84, -11.76, -3.06], ["Ni", 2.83, -11.86, -0.17], ["Ni", 2.93, -11.95, 2.81], ["Ni", 2.89, -8.89, -9.05], ["Ni", 2.8, -8.77, -5.95], ["Ni", 2.75, -8.82, -2.99], ["Ni", 2.73, -8.85, 0.0], ["Ni", 2.84, -8.85, 2.96], ["Ni", 2.94, -6.01, -9.11], ["Ni", 2.89, -6.0, -5.95], ["Ni", 2.86, -5.85, -3.0], ["Ni", 2.77, -5.94, 0.02], ["Ni", 2.8, -6.03, 2.97], ["Ni", 2.91, -3.04, -6.0], ["Ni", 3.18, -2.99, -3.29], ["Ni", 3.05, -2.89, 0.24], ["Ni", 3.09, -0.02, 0.05], ["Ni", 6.02, -15.25, -6.31], ["Ni", 5.37, -15.08, -2.88], ["Ni", 5.6, -11.46, -5.99], ["Ni", 5.57, -11.65, -2.93], ["Ni", 5.65, -11.85, -0.2], ["Ni", 5.71, -11.85, 2.6], ["Ni", 5.68, -8.91, -9.07], ["Ni", 5.58, -8.89, -5.95], ["Ni", 5.46, -8.82, -2.92], ["Ni", 5.51, -8.82, -0.13], ["Ni", 5.78, -8.95, 2.73], ["Ni", 5.82, -8.86, 5.76], ["Ni", 5.75, -5.98, -8.91], ["Ni", 5.7, -6.11, -6.02], ["Ni", 5.63, -5.96, -2.99], ["Ni", 5.57, -5.95, -0.12], ["Ni", 5.73, -6.03, 2.92], ["Ni", 5.77, -3.04, -6.1], ["Ni", 5.78, -2.95, -3.25], ["Ni", 5.67, -3.36, 0.04], ["Ni", 5.75, -3.07, 2.49], ["Ni", 5.75, 0.48, 0.2], ["Ni", 9.0, -15.04, -2.95], ["Ni", 8.72, -12.32, -6.42], ["Ni", 8.2, -11.53, -2.93], ["Ni", 8.58, -11.62, -0.26], ["Ni", 8.63, -11.78, 2.71], ["Ni", 8.54, -8.79, -5.45], ["Ni", 8.58, -8.94, -2.92], ["Ni", 8.61, -8.92, -0.22], ["Ni", 8.51, -9.23, 2.57], ["Ni", 8.83, -8.83, 6.01], ["Ni", 8.64, -5.87, -9.27], ["Ni", 8.47, -6.13, -5.6], ["Ni", 8.44, -6.12, -3.06], ["Ni", 8.47, -5.92, -0.61], ["Ni", 8.38, -5.6, 3.21], ["Ni", 8.63, -3.19, -5.99], ["Ni", 8.55, -2.78, -3.29], ["Ni", 8.66, -3.37, -0.04], ["Ni", 8.52, -3.28, 2.69], ["Ni", 8.78, 0.53, -0.06], ["Ni", 11.58, -14.87, -2.94], ["Ni", 8.87, -6.32, 5.81], ["Ni", 12.02, -11.51, -2.82], ["Ni", 11.63, -11.77, -0.17], ["Ni", 11.44, -11.7, 2.6], ["Ni", 11.79, -8.56, -5.63], ["Ni", 11.68, -8.87, -2.96], ["Ni", 11.59, -8.77, -0.02], ["Ni", 11.51, -9.03, 2.56], ["Ni", 11.45, -8.85, 6.3], ["Ni", 11.72, -5.8, -8.6], ["Ni", 11.78, -5.87, -5.87], ["Ni", 11.54, -6.14, -2.92], ["Ni", 11.79, -5.9, -0.2], ["Ni", 11.89, -5.87, 3.29], ["Ni", 11.56, -6.25, 5.92], ["Ni", 11.42, -2.84, -6.21], ["Ni", 11.29, -2.34, -2.68], ["Ni", 11.6, -2.8, 0.05], ["Ni", 11.69, -2.87, 3.16], ["Ni", 11.39, 0.15, 0.38], ["Ni", 11.71, 0.07, 3.1], ["Ni", 14.51, -14.74, -2.97], ["Ni", 14.57, -11.74, -2.86], ["Ni", 14.63, -11.9, -0.08], ["Ni", 14.74, -11.77, 2.77], ["Ni", 14.67, -8.37, -5.9], ["Ni", 14.76, -9.08, -2.82], ["Ni", 14.7, -8.77, 0.01], ["Ni", 14.72, -9.17, 2.6], ["Ni", 14.82, -8.87, 6.28], ["Ni", 14.63, -5.79, -5.9], ["Ni", 14.92, -5.35, -2.92], ["Ni", 14.52, -5.85, 0.11], ["Ni", 14.5, -5.6, 2.81], ["Ni", 14.73, -6.17, 6.41], ["Ni", 14.73, -2.96, -6.06], ["Ni", 14.85, -2.73, -2.85], ["Ni", 14.55, -2.69, 0.03], ["Ni", 14.53, -2.87, 3.01], ["Ni", 14.61, 0.15, 0.19], ["Ni", 14.52, 0.09, 3.17]]}, "run_times": ["relaxations with the learned potential PET-MAD, and not DFT, 5 runs (55 to 237 atoms): 32 to 331 s each on 4 vCPUs (AMD EPYC).", "PBEsol test for moments, in VASP, 4 runs (212 to 237 atoms): 1,815 to 3,287 s each on 32 vCPUs (AMD EPYC, Intel Xeon).", "PBEsol relaxation, in VASP, 10 runs (212 to 237 atoms): 910 to 12,162 s each on 32 vCPUs (AMD EPYC, Intel Xeon).", "r²SCAN single point with optical matrix elements, in VASP, 6 runs (212 to 237 atoms): 3,708 to 4,909 s each on 32 vCPUs (AMD EPYC).", "PBEsol single point with optical matrix elements, in VASP, 6 runs (212 to 237 atoms): 1,290 to 3,059 s each on 32 vCPUs (AMD EPYC).", "LDA single point with optical matrix elements, in VASP, 6 runs (212 to 237 atoms): 933 to 3,299 s each on 32 vCPUs (AMD EPYC, Intel Xeon)."]}